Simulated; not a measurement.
{"material": "amorphous Ge₂₃In₇S₄₀Se₃₀", "family": "selector and phase-change alloys", "design": {"base": "S", "second": "In", "second_percent": 7, "third": "Se", "third_percent": 30, "fourth": "Ge", "fourth_percent": 23}, "nominal_atomic_percent": {"Ge": 23.0, "In": 7.0, "S": 40.0, "Se": 30.0}, "method": "One cell of this glass, which learned potentials quenched from the melt and DFT then relaxed. One cell's values scatter about the glass's. The melts were cooled under a load, which was chosen to bring six trial glasses near their measured densities. So fast a quench leaves more disorder than a real glass has, and the composition may really crystallise or unmix. VASP then calculated the cells in r²SCAN+rVV10 at one k-point, without spin. A cell counts as relaxed if no force is over 0.15 eV/Å. A learned potential proposes how the ions follow a strain or a field, and directions in which it slides are pinned. That can leave one cell's modulus a fifth too high. The moduli are Voigt's averages, an upper bound. Neighbours are counted within 0.4 Å of the sum of their covalent radii but not across four-membered rings, and their means are over the atoms. The mean bond length averages each kind of bond's median. The formation energy is from the elements' crystals and molecules, whose runs had their own cutoff and k-meshes, with no correction. The electrons' responses are plain r²SCAN's. The spectrum is of independent electrons on a finer mesh, with the empty bands raised by HSE06's shift. Tauc's line is fitted where α is 100,000 to 400,000 per cm. The index is at 1550 nm, from that spectrum alone. The index leaves out the defects' absorption, below the Tauc gap or under 0.25 eV in r²SCAN. A nearly gapless cell's index can be a fifth from the others'.", "check_against_measurements": {"summary": "Against measurements on chalcogenide films and glasses, this method's mean error, and its root-mean-square error in a change, were: density 3% low and 4% (32 cases, and 1 with no value); Young's modulus 14% low and 20% (32 cases); index 7% high and 11% (18 cases); dielectric constant κ 4% high and 24% (8 cases, and 2 with no value); Tauc gap 22% low and 29% (27 cases). Over amorphous materials of all sorts, they were 1% high and 2% for 50 bond lengths, and 1% high and 13% for 53 coordination numbers. Between like materials the Tauc gap did no better than predicting no change. There were too few cases to judge dielectric constant κ. No formation energy or thermal conductivity was compared.", "properties": {"density": {"bar": "met", "least_change_taken_as_resolved": "10%"}, "Young's modulus": {"bar": "missed, with an error in a change of 20%, against a bar of 13% and 44% for predicting no change", "least_change_taken_as_resolved": "22%"}, "refractive index": {"bar": "missed, with an error in a change of 11%, against a bar of 3.5% and 22% for predicting no change", "least_change_taken_as_resolved": "13%"}, "mean bond length": {"bar": "missed, with an error in a change of 2.7% among films, against a bar of 2% and 22% for predicting no change", "least_change_taken_as_resolved": "4%"}, "mean coordination number": {"bar": "missed, with an error in a change of 13% (15% among films), against a bar of 10% and 69% for predicting no change", "least_change_taken_as_resolved": "17%"}}, "failed": {"Tauc gap, between like materials": "an error in a change of 29%, against a bar of 9% and 24% for predicting no change"}}, "atoms_in_the_cell": {"Ge": 23, "In": 8, "S": 40, "Se": 30}, "density_g_per_cm3": 3.462, "youngs_modulus_gpa": 17.011, "mean_coordination": 2.713, "mean_bond_length_angstrom": 2.353, "formation_energy_ev_per_atom": -0.285, "static_dielectric_constant": 8.054, "refractive_index": 2.255, "tauc_gap_ev": 1.817, "bulk_modulus_gpa": 12.043, "shear_modulus_gpa": 6.726, "electronic_dielectric_constant": 5.108, "hse06_gap_between_levels_at_gamma_ev": 2.067, "failures": [], "structure_from_the_learned_potential": {"cubic_cell_side_angstrom": 14.459, "positions_angstrom": {"Ge": [[5.737, 4.133, 8.015], [7.306, 6.247, 3.439], [9.742, 6.698, 9.59], [11.503, 0.541, 11.238], [6.199, 13.074, 12.588], [14.319, 2.765, 11.303], [6.605, 9.641, 5.344], [11.175, 3.487, 9.305], [0.528, 8.293, 4.731], [3.302, 0.607, 1.969], [5.274, 12.375, 3.429], [1.002, 5.77, 2.619], [6.105, 10.449, 0.377], [13.408, 10.005, 12.625], [11.57, 8.196, 13.948], [2.735, 10.462, 10.311], [6.337, 7.214, 0.821], [11.701, 9.425, 6.134], [8.3, 7.967, 12.744], [8.475, 1.368, 12.674], [3.207, 13.006, 8.034], [8.852, 11.085, 6.888], [3.038, 4.156, 11.363]], "In": [[5.368, 2.228, 13.989], [0.016, 8.93, 1.296], [4.222, 1.041, 5.591], [8.652, 13.281, 9.819], [12.455, 6.252, 7.019], [5.488, 1.18, 10.204], [8.787, 4.473, 6.389], [1.391, 3.084, 0.156]], "S": [[4.783, 8.802, 1.019], [6.935, 11.765, 1.97], [12.157, 8.058, 1.576], [0.484, 10.676, 14.045], [13.182, 4.17, 9.978], [10.574, 10.098, 7.946], [11.847, 7.147, 9.291], [7.408, 2.808, 7.527], [3.669, 10.851, 8.315], [8.038, 10.006, 13.709], [4.684, 0.361, 12.366], [4.105, 9.02, 11.365], [6.42, 6.264, 8.562], [6.619, 12.14, 10.658], [1.986, 2.384, 10.566], [8.618, 4.557, 3.974], [8.013, 1.233, 10.468], [11.093, 3.928, 7.083], [14.426, 4.184, 12.95], [4.751, 11.712, 13.585], [6.907, 10.144, 7.518], [14.446, 4.735, 6.84], [0.704, 10.046, 3.451], [9.953, 6.722, 13.517], [1.916, 0.709, 0.236], [13.309, 7.772, 12.598], [13.114, 14.212, 6.577], [1.619, 7.036, 0.955], [0.806, 9.335, 9.979], [10.638, 1.843, 12.825], [7.554, 3.18, 13.459], [11.152, 1.288, 9.158], [0.109, 3.838, 2.079], [8.604, 8.39, 10.572], [5.777, 5.425, 1.988], [13.791, 6.646, 3.849], [6.507, 6.711, 13.103], [10.875, 7.461, 5.465], [4.715, 10.507, 4.563], [5.427, 1.136, 1.653]], "Se": [[3.663, 7.408, 9.93], [11.85, 11.284, 4.602], [2.708, 5.335, 4.265], [10.825, 12.793, 11.152], [5.313, 3.832, 10.483], [13.672, 10.788, 10.397], [2.473, 13.479, 5.908], [8.669, 10.54, 4.578], [6.291, 14.1, 4.642], [8.287, 7.857, 2.034], [3.681, 4.234, 13.7], [2.377, 12.501, 11.44], [6.118, 7.268, 5.228], [8.329, 6.83, 7.513], [3.146, 12.744, 2.459], [5.238, 14.324, 8.053], [0.111, 1.318, 5.376], [13.787, 0.521, 11.805], [1.894, 6.181, 10.879], [2.703, 7.458, 5.283], [9.4, 4.533, 10.502], [13.943, 8.835, 6.847], [3.895, 3.582, 6.762], [8.95, 13.382, 7.28], [1.471, 13.537, 9.537], [8.025, 13.824, 13.88], [13.738, 12.387, 5.602], [13.779, 3.455, 5.155], [2.655, 2.074, 3.711], [11.18, 10.454, 13.337]]}}, "structure_relaxed_by_dft": {"cubic_cell_side_angstrom": 14.411, "positions_angstrom": {"Ge": [[6.072, 4.191, 8.038], [7.174, 6.208, 3.489], [9.94, 6.726, 9.59], [11.47, 0.513, 11.102], [6.08, 13.012, 12.512], [14.367, 2.683, 11.286], [6.438, 9.563, 5.362], [11.441, 3.477, 9.13], [0.369, 8.477, 4.615], [3.275, 0.674, 2.056], [5.159, 12.26, 3.353], [0.712, 5.762, 2.633], [5.946, 10.354, 0.317], [13.259, 9.954, 12.473], [11.424, 8.118, 13.89], [2.611, 10.378, 10.258], [6.152, 7.147, 0.826], [11.49, 9.501, 5.965], [8.181, 7.88, 12.7], [8.41, 1.33, 12.614], [3.059, 12.949, 8.039], [8.667, 11.096, 6.844], [3.104, 4.171, 11.38]], "In": [[5.328, 2.206, 14.006], [14.32, 8.806, 1.054], [4.466, 1.189, 5.552], [8.563, 13.239, 9.78], [12.582, 6.516, 6.978], [5.388, 1.238, 10.19], [9.048, 4.559, 6.345], [1.307, 3.204, 0.22]], "S": [[4.577, 8.73, 0.952], [6.803, 11.668, 1.906], [12.034, 7.938, 1.558], [0.448, 10.61, 13.841], [13.627, 3.761, 9.481], [10.468, 10.18, 7.839], [12.007, 7.309, 9.296], [7.753, 2.853, 7.607], [3.505, 10.789, 8.229], [7.912, 9.918, 13.666], [4.58, 0.354, 12.353], [4.064, 9.014, 11.313], [6.692, 6.264, 8.706], [6.483, 12.098, 10.556], [2.126, 2.296, 10.703], [8.53, 4.529, 3.949], [7.939, 1.245, 10.409], [11.456, 4.053, 6.923], [14.258, 4.172, 12.877], [4.615, 11.631, 13.479], [6.746, 10.135, 7.521], [0.543, 5.667, 7.297], [0.739, 10.009, 3.134], [9.793, 6.63, 13.554], [1.892, 0.81, 0.326], [13.215, 7.705, 12.582], [13.175, 13.414, 6.624], [1.491, 6.827, 0.92], [0.726, 9.183, 9.905], [10.593, 1.746, 12.745], [7.546, 3.139, 13.475], [11.115, 1.281, 9.023], [0.084, 3.708, 2.318], [8.661, 8.343, 10.571], [5.608, 5.376, 2.058], [13.589, 6.704, 3.969], [6.357, 6.646, 13.045], [10.76, 7.451, 5.47], [4.555, 10.396, 4.493], [5.418, 1.132, 1.756]], "Se": [[3.669, 7.371, 9.888], [11.443, 11.199, 4.255], [2.539, 5.524, 4.33], [10.813, 12.703, 10.982], [5.383, 3.878, 10.523], [13.542, 10.679, 10.231], [2.289, 13.265, 5.82], [8.458, 10.501, 4.539], [6.253, 13.828, 4.721], [8.073, 7.855, 2.046], [3.671, 4.263, 13.756], [2.282, 12.461, 11.34], [6.062, 7.173, 5.356], [8.51, 6.882, 7.522], [3.034, 12.739, 2.44], [5.072, 14.324, 8.0], [0.423, 0.337, 6.235], [13.725, 0.473, 11.822], [1.913, 6.153, 10.876], [2.502, 7.56, 5.374], [9.797, 4.533, 10.497], [13.787, 9.223, 6.67], [4.326, 3.737, 6.62], [8.793, 13.396, 7.217], [1.334, 13.579, 9.496], [7.948, 13.714, 13.778], [13.465, 12.216, 4.704], [0.901, 4.187, 5.837], [2.622, 2.025, 3.9], [11.044, 10.376, 13.27]]}}, "run_times": ["melt and quench on a learned NEP in LAMMPS, and an anneal on PET-MAD-S 1.6, 6 runs (99 to 101 atoms): 728 to 849 s each on 4 vCPUs (Intel Xeon).", "r²SCAN+rVV10 relaxation in VASP, 6 runs (99 to 101 atoms): 244 to 12,829 s each on 16 vCPUs (AMD EPYC, Intel Xeon).", "r²SCAN response to a field in VASP, 3 runs (99 to 101 atoms): 1,960 to 2,627 s each on 16 vCPUs (AMD EPYC).", "r²SCAN+rVV10 force constants in VASP, 3 runs (99 to 101 atoms): 409 to 1,166 s each on 16 vCPUs (AMD EPYC, Intel Xeon).", "r²SCAN+rVV10 elastic constants in VASP, 6 runs (99 to 101 atoms): 1,334 to 5,867 s each on 16 vCPUs (AMD EPYC).", "HSE06 levels in VASP, 4 runs (99 to 101 atoms): 189 to 2,837 s each on 16 vCPUs (AMD EPYC).", "r²SCAN optical spectrum in VASP, 4 runs (99 to 101 atoms): 641 to 1,178 s each on 16 vCPUs (AMD EPYC).", "r²SCAN response to a field in VASP, with no result: 154 s on 16 vCPUs (AMD EPYC)."]}